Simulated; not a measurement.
{"formula": "BiCuOTe", "space_group": "P4/nmm", "property": "vacancy", "of": {"defect": "Bi vacancy", "charge": 0}, "method": {"name": "r²SCAN supercell, relaxed in a fixed cell", "program": "dft", "known_error": "In 25 pure metals the vacancy's energy was 0.3 eV from the measured one on average and up to 1.1 eV off, and five vacancies other than O's in compounds with a gap were 0.2 to 1.1 eV too low; no alloy or metallic compound was checked, and of magnetic compounds only two oxides, whose O vacancies were 0.3 and 0.9 eV too high."}, "notes": ["It is in a supercell of 64 atoms that repeats every 11.4 Å.", "This functional tends to spread holes that may really be localised, with a distortion and a deep level, and no starting structure was made to localise a single one.", "Only the neutral defect was calculated, though in a crystal with a gap a charged one may cost less.", "The values leave out spin–orbit coupling.", "The remaining notes are on the crystal's structure and ground state.", "r²SCAN puts Cu's and Ag's filled d levels too high, so such a compound's gap is typically 0.6 to 1.1 eV too narrow, and can close."], "caution": "Some of these results are doubtful; see the notes after them.", "structure": {"origin_choice": 2, "cell": {"a": 4.026, "c": 9.644}, "sites": [["Bi", "2c", 0.25, 0.25, 0.3741], ["Cu", "2a", 0.75, 0.25, 0], ["O", "2b", 0.75, 0.25, 0.5], ["Te", "2c", 0.25, 0.25, 0.8219]], "relaxed_in": "r²SCAN", "starting_structure": "a calculated one from the Materials Project"}, "values": {"formation_energy_with_its_atom_put_in_its_element_eV": -0.24, "the_same_with_no_atom_moved_eV": 1.53, "element_as": "rhombohedral Bi (space group R-3m)", "change_of_net_moment_muB": null}, "ground_state": {"method": "r²SCAN", "program": "dft", "energy_above_hull_meV_per_atom": 24, "magnetic_order": "none"}, "notes_on_the_results": {"notes": ["Since its energy is below zero, the perfect crystal would give up some Bi to the element.", "Relaxing moves the nearest atoms: 4 O by 0.20 Å outwards.", "It has no moment in this cell, where both spins share an odd number of electrons equally, though a lone vacancy would have at least one unpaired. The crystal's gap in r²SCAN is 0.06 eV, and the vacancy leaves 3.0 holes in the valence band or near it. Electrons or holes crowd the band of so small a cell, and an estimate of that, 0.23 eV, has been taken off the energy. Even so, the vacancy's energy can lie 0.5 eV from a lone one's.", "A learned potential (PET-OMat) gave DFT its first guess, and found no other low minimum by pushing the atoms around this vacancy. Two further starting structures for DFT had a new bond between two of the vacancy's anions, or one anion moved into the empty site. Those gave no clearly lower form.", "The remaining notes are on the crystal's structure and ground state.", "Spin–orbit coupling takes the ground state's density of states at the Fermi level from 0.00 to 0.04 per eV per atom."]}, "run_times": {"this_property": ["The learned potential PET-OMat, relaxations of a supercell with a vacancy (63 atoms, 1 defect position): 29 s on 16 vCPUs (AMD EPYC).", "r²SCAN relaxation in a fixed cell, 4 runs (16 k-points): from 35 s (64 atoms, 5 steps) to 3.6 min (63 atoms, 14 steps) on 16 vCPUs (AMD EPYC), summing to 6.7 min.", "r²SCAN single point, 8 runs (63 atoms): from 28 s (16 k-points) to 2.0 min (16 k-points, spin-polarised) on 16 vCPUs (AMD EPYC), summing to 10 min.", "r²SCAN single point, 2 runs (8 atoms): 6 s (128 k-points) and 19 s (1,000 k-points) on 4 vCPUs (AMD EPYC).", "Together these used 4.7 vCPU-hours.", "Its runs, timed or not, include those on the perfect crystal, but not any shared ones behind its element's energy."]}}